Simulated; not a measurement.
{"formula": "MoPdPt", "space_group": "Pnma", "property": "orbital make-up of the electronic states", "method": {"name": "r²SCAN, with Löwdin's projections of the states", "program": "our DFT code", "known_error": "In our tests on 61 crystals, our DFT code and VASP agreed within 0.05 eV on a centre and 1 point on a share nine times in ten, but another choice of orbitals often changes a share by 10 to 60% of itself, and typically moves a centre by 0.1 eV, or by 0.3 for an early metal's d and 0.7 for a metal's p."}, "notes": ["Our DFT code projects the states on free atoms' orbitals, made orthogonal by Löwdin's method, and our own script averages over energy, so counts and shares are approximate.", "A shell's centre is the mean energy of the middle 80% of its filled states, over all its element's atoms, and its marks are the means around their 10% and 90% points. Its count includes its share of the bonds, so a formally empty shell has one too.", "Energies are from the Fermi level, and states are counted down to −12 eV, or −17 for Mo 4d. A shell may have gaps between its marks, so its centre is a mean and needn't be a level. Weight in a distant band can pull a mark far out, and the centre too.", "Densities of states are of both spins, and are converged to about 5%, except beside narrow peaks and in dips. Those at the Fermi level are averaged over about 0.1 eV, so beside a steep edge they take in its tail.", "The rest of the states lies in shells that aren't named, such as most elements' outer s, or in no orbital, as between the atoms. Most metals' empty p shells aren't projected on, so their neighbours' counts and shares take in part of that weight.", "These states are calculated without spin–orbit coupling, which would split Pt 5d."], "values": {"filled_shells": {"Mo 4d": {"electrons_per_atom": 5.1, "centre_eV": -2.97, "lower_mark_eV": -6.0, "upper_mark_eV": -0.6}, "Pd 4d": {"electrons_per_atom": 9.1, "centre_eV": -3.71, "lower_mark_eV": -5.9, "upper_mark_eV": -1.6}, "Pt 5d": {"electrons_per_atom": 8.8, "centre_eV": -4.01, "lower_mark_eV": -6.1, "upper_mark_eV": -1.5}}, "states_at_the_fermi_level_per_eV_per_atom": 0.65, "mean_states_per_eV_per_atom_in_ranges_from_the_fermi_level": {"−1.5 to 0 eV": 0.72, "−0.3 to 0 eV": 0.62, "0 to 0.3 eV": 0.62, "0 to 1.5 eV": 0.93}, "shares_at_the_fermi_level_percent": {"Mo 4d": 54, "Pt 5d": 20, "Pd 4d": 15, "the rest": 11}, "states_at_the_fermi_level_per_eV_per_atom_of_its_element": {"Mo 4d": 1.05, "Pd 4d": 0.3, "Pt 5d": 0.39}}, "structure": {"cell": {"a": 5.514, "b": 3.94, "c": 8.26}, "sites": [["Mo", "4c", 0.125, 0.25, 0.2465], ["Pd", "4c", 0.124, 0.25, 0.5841], ["Pt", "4c", 0.1252, 0.25, 0.9126]], "relaxed_in": "r²SCAN", "starting_structure": "a calculated one from the Open Quantum Materials Database"}, "ground_state": {"method": "r²SCAN", "program": "our DFT code", "energy_above_hull_meV_per_atom": 3, "magnetic_order": "none"}, "notes_on_the_results": {"notes": ["Within 1.5 eV of the Fermi level the density of states, per eV and atom and averaged over about 0.1 eV, is highest (1.28) at +1.35 eV. Within 1.5 eV of the Fermi level it is lowest (0.52) at +0.40 eV."]}, "run_times": {"this_property": ["Our DFT code, r²SCAN single point with density of states (12 atoms, 315 k-points, 1,632-point k-mesh for the density of states): 39 s on 16 vCPUs (Intel Xeon)."]}}